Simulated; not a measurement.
{"material": "amorphous Sn₄₂Zn₄₀Ga₁₈ oxide", "family": "amorphous oxide semiconductors", "design": {"base": "Sn", "second": "Zn", "second_percent": 40, "third": "Ga", "third_percent": 18, "fourth": null, "fourth_percent": 0}, "nominal_atomic_percent": {"Ga": 7.17, "O": 60.16, "Sn": 16.73, "Zn": 15.94}, "method": "One cell of this glass, which learned potentials quenched from the melt and DFT then relaxed. One cell's values scatter about the glass's. Springs kept the hot anions from pairing. So fast a quench leaves more disorder than a real glass has, and the composition may really crystallise or unmix. VASP then calculated the cells in r²SCAN+rVV10 at one k-point, without spin. A cell counts as relaxed if no force is over 0.15 eV/Å. A learned potential proposes how the ions follow a strain or a field, and directions in which it slides are pinned. That can leave one cell's modulus a fifth too high. The moduli are Voigt's averages, an upper bound. Neighbours are counted within 1.32 times the cation's usual distance to its three nearest anions, and their means are over the cations. The mean bond length averages each kind of bond's median. The formation energy is from the elements' crystals and molecules, whose runs had their own cutoff and k-meshes, with no correction. The electrons' responses are plain r²SCAN's. ε∞ is from our DFT code, by perturbation theory on a 3×3×3 mesh, with the cells as VASP had relaxed them. The ions' part of κ is VASP's, with Born charges from a finite field at one k-point. The spectrum is VASP's, of independent electrons on a 3×3×3 mesh, with the empty bands raised by HSE06's shift. Tauc's line is fitted where α is 30,000 to 200,000 per cm, and no gap is given where it ends well below the cells' lowest transitions. The index is at 633 nm, from our DFT code's ε∞, with that spectrum's dispersion.", "check_against_measurements": {"summary": "Against measurements on dense films and bulk glasses of oxides and oxynitrides, this method's mean error, and its root-mean-square error in a change, were: density 1% low and 5% (45 cases); Young's modulus 18% low and 21% (29 cases); index 1% high and 3% (34 cases); dielectric constant κ 3% low and 37% (76 cases); Tauc gap 13% low and 23% (31 cases, and 1 with no value). Over amorphous materials of all sorts, they were 1% high and 2% for 50 bond lengths, and 1% high and 13% for 53 coordination numbers. No formation energy or thermal conductivity was compared. Those cases had ε∞ from VASP's finite field at one k-point, so the index and κ with our DFT code's ε∞ haven't been compared with measurements.", "properties": {"density": {"bar": "met", "least_change_taken_as_resolved": "12%"}, "Young's modulus": {"bar": "missed, with an error in a change of 21% (23% among films), against a bar of 11% and 64% for predicting no change", "least_change_taken_as_resolved": "26%"}, "refractive index": {"bar": "missed, with an error in a change of 4.1% among films, against a bar of 3.5% and 19% for predicting no change", "least_change_taken_as_resolved": "7%"}, "dielectric constant κ": {"bar": "missed, with an error in a change of 37% (45% among films), against a bar of 15% and 90% for predicting no change", "least_change_taken_as_resolved": "57%"}, "mean bond length": {"bar": "missed, with an error in a change of 2.7% among films, against a bar of 2% and 22% for predicting no change", "least_change_taken_as_resolved": "4%"}, "mean coordination number": {"bar": "missed, with an error in a change of 13% (15% among films), against a bar of 10% and 69% for predicting no change", "least_change_taken_as_resolved": "17%"}}}, "atoms_in_the_cell": {"Ga": 8, "O": 62, "Sn": 17, "Zn": 16}, "density_g_per_cm3": 6.058, "youngs_modulus_gpa": 111.491, "mean_coordination": 5.0, "mean_bond_length_angstrom": 2.011, "formation_energy_ev_per_atom": -1.755, "static_dielectric_constant": 14.081, "refractive_index": 2.083, "bulk_modulus_gpa": 110.345, "shear_modulus_gpa": 41.863, "electronic_dielectric_constant": 4.134, "hse06_gap_between_levels_at_gamma_ev": 2.385, "failures": [], "structure_from_the_learned_potential": {"cubic_cell_side_angstrom": 10.829, "positions_angstrom": {"Ga": [[2.193, 0.219, 3.457], [5.837, 5.833, 8.049], [5.797, 10.577, 4.01], [9.971, 8.302, 6.18], [9.36, 0.331, 5.798], [7.324, 9.578, 0.352], [1.887, 6.721, 5.88], [4.728, 8.687, 9.34]], "O": [[8.332, 7.203, 4.058], [9.437, 4.295, 7.044], [5.614, 6.971, 3.682], [4.708, 0.511, 5.319], [0.606, 1.232, 9.259], [8.97, 2.552, 1.886], [7.169, 9.449, 4.364], [9.501, 5.354, 1.138], [2.581, 6.742, 4.175], [2.31, 4.698, 10.309], [9.198, 1.346, 4.153], [0.841, 6.791, 10.462], [4.348, 2.919, 0.756], [10.505, 1.756, 6.473], [3.502, 1.039, 2.439], [2.296, 5.94, 7.552], [0.927, 2.847, 1.373], [4.932, 9.458, 2.774], [4.759, 4.644, 8.956], [7.446, 5.007, 8.515], [9.993, 9.958, 7.209], [10.271, 7.883, 2.329], [7.633, 0.384, 6.534], [3.896, 3.92, 3.588], [8.694, 6.82, 9.856], [10.17, 9.517, 0.012], [4.929, 8.512, 5.743], [10.557, 7.456, 7.888], [10.018, 4.078, 9.772], [2.725, 0.143, 0.062], [6.78, 2.977, 5.392], [1.164, 3.429, 7.774], [2.389, 8.407, 1.561], [8.941, 1.37, 9.086], [2.569, 9.605, 4.44], [7.884, 9.771, 9.36], [1.518, 5.618, 1.943], [9.847, 9.592, 4.738], [0.101, 6.871, 5.329], [7.666, 8.055, 1.412], [1.346, 9.567, 9.128], [5.462, 9.202, 0.118], [3.31, 7.569, 9.689], [2.315, 0.627, 6.856], [5.919, 7.569, 8.568], [9.105, 4.352, 4.049], [4.169, 10.122, 8.284], [4.598, 6.277, 1.297], [8.155, 10.583, 1.655], [8.23, 7.68, 6.702], [6.194, 5.786, 6.249], [2.247, 8.353, 6.807], [3.383, 2.282, 9.276], [6.456, 3.88, 2.642], [6.368, 1.294, 3.091], [1.262, 4.284, 5.125], [1.32, 1.703, 4.152], [3.473, 3.22, 6.573], [0.736, 0.023, 2.274], [7.055, 3.432, 10.811], [6.374, 0.973, 10.316], [5.982, 2.239, 8.012]], "Sn": [[2.791, 6.612, 0.598], [10.224, 2.705, 8.242], [10.219, 10.407, 9.104], [7.834, 2.829, 3.701], [0.503, 4.638, 0.445], [8.71, 9.006, 3.074], [8.218, 4.934, 10.413], [1.563, 7.609, 8.63], [3.537, 9.883, 6.244], [5.36, 2.802, 9.863], [6.718, 7.557, 5.28], [2.896, 4.157, 8.364], [2.496, 0.466, 8.89], [10.603, 1.718, 2.697], [7.171, 0.675, 8.396], [4.879, 2.538, 2.619], [1.633, 2.471, 5.994]], "Zn": [[9.91, 7.59, 0.392], [1.168, 9.711, 0.684], [5.166, 5.299, 3.006], [7.747, 1.563, 0.807], [7.804, 8.031, 8.541], [5.142, 2.271, 6.175], [10.324, 4.94, 5.393], [9.387, 5.978, 8.007], [1.171, 7.633, 3.081], [2.213, 4.772, 3.557], [5.779, 7.769, 1.834], [4.0, 10.1, 1.242], [2.581, 2.023, 0.702], [7.526, 4.275, 6.513], [9.062, 5.92, 2.926], [3.977, 8.114, 3.939]]}}, "structure_relaxed_by_dft": {"cubic_cell_side_angstrom": 10.814, "positions_angstrom": {"Ga": [[2.185, 0.222, 3.459], [5.816, 5.823, 8.03], [5.798, 10.563, 4.03], [9.972, 8.284, 6.157], [9.349, 0.325, 5.78], [7.302, 9.577, 0.355], [1.909, 6.668, 5.871], [4.718, 8.678, 9.33]], "O": [[8.333, 7.187, 4.054], [9.427, 4.291, 7.027], [5.622, 6.969, 3.679], [4.68, 0.523, 5.317], [0.586, 1.234, 9.251], [8.964, 2.549, 1.86], [7.183, 9.434, 4.363], [9.482, 5.35, 1.129], [2.612, 6.721, 4.167], [2.303, 4.681, 10.313], [9.179, 1.338, 4.141], [0.832, 6.781, 10.439], [4.347, 2.911, 0.753], [10.483, 1.76, 6.46], [3.498, 1.033, 2.434], [2.301, 5.92, 7.561], [0.921, 2.849, 1.371], [4.936, 9.45, 2.778], [4.749, 4.635, 8.964], [7.426, 4.982, 8.5], [9.987, 9.947, 7.191], [10.272, 7.894, 2.317], [7.609, 0.368, 6.509], [3.89, 3.889, 3.61], [8.686, 6.806, 9.824], [10.147, 9.516, 0.013], [4.944, 8.536, 5.73], [10.557, 7.439, 7.859], [9.992, 4.07, 9.76], [2.706, 0.141, 0.067], [6.776, 2.977, 5.375], [1.157, 3.419, 7.779], [2.389, 8.406, 1.575], [8.897, 1.378, 9.071], [2.545, 9.58, 4.441], [7.871, 9.758, 9.341], [1.493, 5.618, 1.951], [9.858, 9.578, 4.717], [0.124, 6.869, 5.283], [7.664, 8.037, 1.398], [1.334, 9.553, 9.094], [5.443, 9.185, 0.132], [3.303, 7.557, 9.691], [2.298, 0.633, 6.852], [5.912, 7.562, 8.553], [9.14, 4.312, 3.999], [4.168, 10.123, 8.275], [4.571, 6.264, 1.329], [8.147, 10.581, 1.656], [8.231, 7.659, 6.688], [6.181, 5.775, 6.228], [2.266, 8.324, 6.797], [3.38, 2.269, 9.26], [6.444, 3.886, 2.634], [6.367, 1.293, 3.103], [1.276, 4.313, 5.141], [1.323, 1.732, 4.143], [3.469, 3.227, 6.573], [0.72, 0.033, 2.278], [7.05, 3.413, 10.787], [6.346, 0.954, 10.289], [5.99, 2.258, 7.987]], "Sn": [[2.774, 6.608, 0.614], [10.196, 2.702, 8.228], [10.194, 10.39, 9.086], [7.819, 2.819, 3.679], [0.497, 4.633, 0.448], [8.71, 8.997, 3.062], [8.199, 4.929, 10.398], [1.568, 7.598, 8.617], [3.522, 9.873, 6.242], [5.35, 2.79, 9.844], [6.718, 7.547, 5.275], [2.887, 4.143, 8.374], [2.481, 0.465, 8.886], [10.586, 1.733, 2.703], [7.136, 0.662, 8.367], [4.877, 2.526, 2.613], [1.63, 2.482, 5.992]], "Zn": [[9.889, 7.58, 0.389], [1.151, 9.697, 0.703], [5.15, 5.29, 3.058], [7.786, 1.567, 0.728], [7.798, 8.022, 8.52], [5.128, 2.287, 6.148], [10.301, 4.948, 5.369], [9.398, 5.958, 8.007], [1.16, 7.624, 3.121], [2.218, 4.758, 3.543], [5.773, 7.753, 1.829], [3.981, 10.078, 1.251], [2.576, 2.025, 0.711], [7.502, 4.24, 6.543], [9.041, 5.908, 2.91], [3.974, 8.111, 3.926]]}}, "run_times": ["r²SCAN response to a field in our DFT code, 4 runs (98 to 103 atoms): 26 to 36 s each on one H100."]}